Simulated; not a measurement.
{"formula": "Sr4La2Bi3O2", "space_group": "I4/mmm", "property": "relaxed structure and formation energy", "method": {"name": "r²SCAN+rVV10", "program": "our DFT code"}, "notes": ["A learned potential took the relaxation's first steps, and DFT finished it. No distortion of lower symmetry was looked for, except any that an order of spins or orbitals brings, so the crystal may be unstable against one.", "The values with spin–orbit coupling rest on a further run, with no atom moved. All the others leave it out. In our tests on six compounds, our DFT code and VASP differed by 0.01 eV per atom on average in the coupling's effect on the formation energy.", "The hull is built from a list of measured and predicted phases of these elements, in the same method. Most of those were relaxed by a learned potential and then loosely by DFT, which in a few left the potential's cell as it was.", "Without spin–orbit coupling, which lowers free atoms of Tl, Pb, Bi and Po, the cohesive energy is too high.", "The states at the Fermi level are averaged over about 0.1 eV.", "A label such as Bi1 counts that element's sites, in the structure's order.", "Our list of phases has no other structure of this formula, so none was compared."], "structure": {"cell": {"a": 4.966, "c": 26.746}, "sites": [["Sr", "8g", 0, 0.5, 0.0846], ["La", "4e", 0, 0, 0.3067], ["Bi", "2a", 0, 0, 0], ["Bi", "4e", 0, 0, 0.1792], ["O", "4e", 0, 0, 0.3929]], "relaxed_in": "r²SCAN+rVV10", "before_relaxation": {"source": "a calculated one from the Alexandria database", "space_group": "I4/mmm", "cell": {"a": 5.032, "c": 26.986}, "sites": [["Sr", "8g", 0, 0.5, 0.0847], ["La", "4e", 0, 0, 0.3075], ["Bi", "2a", 0, 0, 0], ["Bi", "4e", 0, 0, 0.1796], ["O", "4e", 0, 0, 0.3922]]}}, "values": {"formation_energy_eV_per_atom": -1.862, "energy_above_hull_meV_per_atom": 67, "cohesive_energy_eV_per_atom": 4.55, "band_gap_eV": 0.0, "states_at_fermi_level_per_eV_per_atom": 0.38, "unenhanced_sommerfeld_coefficient_mJ_per_K2_per_mol_of_atoms": 0.9, "density_g_per_cm3": 6.48, "volume_Å3_per_atom": 29.98, "magnetic_order": "none", "formation_energy_with_spin_orbit_eV_per_atom": -1.846, "band_gap_with_spin_orbit_eV": 0.0, "states_at_fermi_level_with_spin_orbit_per_eV_per_atom": 0.39, "dimensions_of_bonding": 3, "is_polar": false, "nearest_neighbours_Å": {"La–O": 2.31, "Sr–O": 2.55, "Sr–Bi": 3.36, "La–Bi": 3.41}, "neighbours": {"Sr": "2 O at 2.55 Å (153° apart), 4 Bi (2 at 3.36 and 2 at 3.55 Å) and 4 Sr at 3.51 Å", "La": "1 O at 2.31 Å and 5 Bi (1 at 3.41 and 4 at 3.53 Å)", "Bi1": "8 Sr at 3.36 Å [distorted cube]", "Bi2": "5 La (1 at 3.41 and 4 at 3.53 Å) and 4 Sr at 3.55 Å", "O": "1 La at 2.31 Å and 4 Sr at 2.55 Å [OLaSr₄ square pyramid]"}, "shortest_distances_of_other_pairs_Å": {"Sr–La": 3.83}, "lowest_mixture_of_other_formulas": [{"formula": "Sr4Bi2O", "space_group": "I4mm", "share_of_atoms": 0.636, "formation_energy_eV_per_atom": -1.739, "structure_is_from": "the Materials Project"}, {"formula": "La9Bi5O5", "space_group": "P4/n", "share_of_atoms": 0.288, "formation_energy_eV_per_atom": -2.381, "structure_is_by_analogy": true}, {"formula": "La2Bi", "space_group": "I4/mmm", "share_of_atoms": 0.045, "formation_energy_eV_per_atom": -0.93, "structure_is_from": "the Materials Project"}, {"formula": "LaO", "space_group": "Fm-3m", "share_of_atoms": 0.03, "formation_energy_eV_per_atom": -3.13, "structure_is_from": "the Materials Project"}], "energy_above_that_mixture_meV_per_atom": 67}, "notes_on_the_results": {"notes": ["The formation energy is relative to fcc Sr (ferromagnetic in r²SCAN+rVV10, unlike the real metal; the moments lower that metal by about 8 meV per Sr atom), double hcp La, rhombohedral Bi and O₂ molecules.", "No moments survive from a start with parallel spins."], "on_the_method": {"known_error": "On compounds with a large volume per atom in our tests, it missed measured formation enthalpies by 0.06 eV per atom and volumes by 1.7% on average. Its competing phases and elements may have used any of our builds. Put on one zero, their energies agreed within 0.13 meV per atom in nine of ten, but about one magnetic run in fifty ended in another state."}}, "run_times": {"relaxation_and_ground_state": ["The learned potential PET-MAD, first guess at the structure, which DFT may not use (11 atoms): 12 s on 4 vCPUs (AMD EPYC).", "Our DFT code, r²SCAN+rVV10 single point, 4 runs (11 atoms): from 12 s (100 k-points, light settings) to 22 s (288 k-points) on 4 vCPUs (AMD EPYC), summing to 73 s.", "Our DFT code, r²SCAN+rVV10 relaxation (11 atoms, 128 k-points, 5 steps): 13 s on 16 vCPUs (AMD EPYC).", "Our DFT code, r²SCAN+rVV10 single point with band energies (11 atoms, 128 k-points, bands at 91 k-points): 15 s on 16 vCPUs (AMD EPYC).", "Our DFT code, r²SCAN+rVV10 single point with density of states (11 atoms, 64 k-points, 512-point k-mesh for the density of states): 8 s on 16 vCPUs (AMD EPYC).", "Our DFT code, r²SCAN+rVV10+SOC single point with density of states (11 atoms, 64 k-points, 512-point k-mesh for the density of states): 30 s on 16 vCPUs (AMD EPYC).", "Together these used 23 vCPU-minutes."]}}